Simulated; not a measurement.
{"formula": "BaNbVO6", "space_group": "P3", "property": "elastic stiffness", "method": {"name": "r²SCAN, from the stresses under strains of about 1% with the atoms relaxed, at 0 K", "program": "dft", "known_error": "In our tests of r²SCAN on semiconductors and insulators without moments, the bulk modulus was typically 6% from the measured one (167 crystals), and the shear modulus 4%, mostly too high (57)."}, "notes": ["The constants are the independent ones, in Voigt's notation, with x along a and y in the plane of a and b.", "The first three moduli are a polycrystal's, as Hill's means of Reuss's and Voigt's bounds, and they give the sound speeds and the Debye temperature. The hydrostatic bulk modulus is a single crystal's, in the limit of zero pressure. The minimum conductivity is Cahill's estimate of what vibrations alone would carry in the same solid fully disordered, at high temperature, and isn't the crystal's.", "An elastically stable crystal can still have unstable vibrations.", "The remaining notes are on the crystal's structure and ground state.", "In our tests on thirteen oxides of pentavalent V, the gap in r²SCAN was from 13% narrower than the measured one to 30% wider, and more often wider."], "caution": "Some of these results are doubtful; see the notes after them.", "values": {"bulk_modulus_GPa": 87.4, "shear_modulus_GPa": 36.4, "young_modulus_GPa": 95.8, "poisson_ratio": 0.32, "elastically_stable": true, "elastic_constants_GPa": {"C11": 189, "C12": 91.3, "C13": 48.2, "C33": 97.1, "C44": 32.7, "C14": -5.8, "C15": 19.6}, "density_g_per_cm3": 4.69, "hydrostatic_bulk_modulus_GPa": 80.2, "bulk_modulus_bounds_GPa": [80.2, 94.5], "shear_modulus_bounds_GPa": [30.6, 42.1], "universal_anisotropy_index": 2.0, "bulk_over_shear_modulus": 2.4, "young_moduli_along_x_y_z_GPa": [110, 110, 80.5], "linear_compressibilities_along_x_y_z_per_TPa": [2.16, 2.16, 8.15], "longitudinal_sound_speed_km_per_s": 5.38, "transverse_sound_speed_km_per_s": 2.78, "mean_sound_speed_km_per_s": 3.12, "debye_temperature_K": 378, "minimum_lattice_thermal_conductivity_W_per_m_K": 1.0}, "structure": {"cell": {"a": 5.203, "c": 5.691}, "sites": [["Ba", "1a", 0, 0, 0], ["Nb", "1b", "1/3", "2/3", 0.4543], ["V", "1c", "2/3", "1/3", 0.5493], ["O", "3d", 0.3961, 0.0156, 0.3083], ["O", "3d", 0.4084, 0.397, 0.6957]], "relaxed_in": "r²SCAN", "starting_structure": "a calculated one from the Alexandria database"}, "ground_state": {"method": "r²SCAN", "program": "dft", "energy_above_hull_meV_per_atom": 58, "magnetic_order": "none"}, "notes_on_the_results": {"notes": ["The crystal is so anisotropic that its polycrystal's shear modulus, and what follows from that, is only a rough guide."]}, "run_times": {"this_property": ["r²SCAN relaxation in a fixed cell for the elastic constants, 4 runs (9 atoms, 150 k-points): from 14 s (6 steps) to 21 s (7 steps) on 16 vCPUs (AMD EPYC), summing to 68 s.", "r²SCAN relaxation in a fixed cell for the elastic constants (9 atoms, 150 k-points, 4 steps): 15 s on 4 vCPUs (AMD EPYC).", "Together these used 19 vCPU-minutes."]}}